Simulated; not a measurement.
{"formula": "CsZnScS3", "space_group": "Cmcm", "property": "band gap", "method": {"name": "HSE06, without phonons or spin–orbit coupling, but for the values that name the coupling", "program": "dft", "known_error": "In our tests on 150 semiconductors to which it gave 1 to 4 eV, HSE06 missed the measured gap by 0.3 eV on average, and was up to about 1 eV too narrow in ionic ones."}, "notes": ["Coordinates of k are in the reciprocal axes of the conventional cell."], "values": {"band_gap_eV": 3.18, "gap_type": "indirect", "valence_top_at": "Γ", "conduction_bottom_at": "zone-boundary point k = (0, 1, 0)", "least_direct_gap_eV": 3.24, "least_direct_gap_at": "zone-boundary point k = (0, 1, 0)", "band_gap_with_spin_orbit_eV": 3.16}, "structure": {"cell": {"a": 3.83, "b": 15.29, "c": 10.073}, "sites": [["Cs", "4c", 0, 0.2593, 0.25], ["Zn", "4c", 0, 0.5396, 0.25], ["Sc", "4a", 0, 0, 0], ["S", "4c", 0, 0.949, 0.25], ["S", "8f", 0, 0.3888, 0.5507]], "relaxed_in": "r²SCAN+rVV10", "starting_structure": "a calculated one, made by putting other elements into a structure from the Materials Project or the Crystallography Open Database and relaxing it with the learned potential PET-OMat"}, "ground_state": {"method": "r²SCAN+rVV10", "program": "dft", "energy_above_hull_meV_per_atom": 0, "band_gap_eV": 2.42, "magnetic_order": "none"}, "notes_on_the_results": {"notes": ["The gap with spin–orbit coupling is HSE06's, less the 0.02 eV that the coupling takes from the gap in r²SCAN on this structure."]}, "run_times": {"this_property": ["HSE06 single point with band energies (12 atoms, 48 k-points, bands at 2 k-points): 27 s on 16 vCPUs (Intel Xeon).", "r²SCAN single point, 2 runs (12 atoms): 9 s (48 k-points) and 14 s (144 k-points) on 4 vCPUs.", "r²SCAN single point with band energies (12 atoms, 48 k-points, bands at 67 k-points): 8 s on 16 vCPUs (AMD EPYC).", "r²SCAN single point with band energies (12 atoms, 48 k-points, bands at 29 k-points): 15 s on 4 vCPUs (Intel Xeon).", "r²SCAN+SOC single point with band energies (12 atoms, 48 k-points, with a search for the band edges over many further k-points): 12 s on 16 vCPUs (AMD EPYC).", "Together these used 15 vCPU-minutes.", "Of these, the runs added for a study of the band edges with spin–orbit coupling (methods run: r²SCAN, r²SCAN+SOC) used 7.9 vCPU-minutes.", "A calculation may also rest on runs that weren't added for it."]}}